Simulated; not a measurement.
{"formula": "TaNb2B6", "space_group": "P6/mmm", "property": "Bader charges", "method": {"name": "r²SCAN, with Bader's analysis of the density", "program": "our DFT code", "known_error": "In our tests on over 100 crystals, our DFT code's and VASP's mean charges of an element differed by 0.01 e in the median, and by about 0.3 e at most, in perchlorates, where our DFT code's match a calculation with all the electrons."}, "notes": ["A Bader charge is not an oxidation state: in a salt it's usually smaller, and in an alloy it also counts how the atoms share the space.", "Our own script averages the atoms' charges, and gives any maximum of the density on a bond between two like atoms of a non-metal or metalloid to those atoms.", "Electrons between the atoms, as in an electride, count as an atom's unless the density has a maximum there.", "The values leave out spin–orbit coupling."], "values": {"mean_charges_e": {"Ta": 1.55, "Nb": 1.4, "B": -0.73}, "mean_basin_volumes_Å3": {"Ta": 11.4, "Nb": 11.3, "B": 8.1}}, "structure": {"cell": {"a": 5.366, "c": 3.318}, "sites": [["Ta", "1a", 0, 0, 0], ["Nb", "2c", "1/3", "2/3", 0], ["B", "6k", 0.3325, 0, 0.5]], "relaxed_in": "r²SCAN", "starting_structure": "a calculated one from the Alexandria database"}, "ground_state": {"method": "r²SCAN", "program": "our DFT code", "energy_above_hull_meV_per_atom": 23, "magnetic_order": "none"}, "run_times": {"this_property": ["Our DFT code, r²SCAN single point with Bader charges (9 atoms, 1,215 k-points): 24 s on 4 vCPUs (Intel Xeon)."]}}